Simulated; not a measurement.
{"formula": "TiSn7O16", "space_group": "Immm", "property": "point defect", "of": {"defect": "Ti on Sn's site", "site": ["Sn", "4i", 0, 0, 0.2474]}, "method": {"name": "r²SCAN supercell at one k-point, searched from several starting structures in PBEsol, corrected for its size, and set against HSE06's band edges", "program": "VASP 6.6.1, with our DFT code for the band edges and the permittivity, and pydefect 0.10.1 for the correction", "known_error": "This sort of defect wasn't checked systematically, but donors' levels deeper than 0.1 eV were 0.4 eV from measured ones on average, and anion vacancies' 0.6 eV; formation energies were 0.5 eV off for Schottky and Frenkel pairs, nearly all in halides, and a like calculation of neutral oxygen vacancies was 0.8 eV off."}, "notes": ["Where Ti has a partly filled d or f shell, its levels are less sure, since r²SCAN misplaces such a shell.", "O₂ is taken as no richer than at 1000 K and 1 bar, and all else is at 0 K.", "The remaining notes are on the crystal's structure and ground state.", "The gap in r²SCAN is typically 20 to 30% too narrow, by our tests."], "caution": "Some of these results are doubtful; see the notes after them.", "structure": {"cell": {"a": 6.7, "b": 6.708, "c": 12.692}, "sites": [["Ti", "2a", 0, 0, 0], ["Sn", "2c", 0.5, 0.5, 0], ["Sn", "4i", 0, 0, 0.2474], ["Sn", "4j", 0.5, 0, 0.1236], ["Sn", "4j", 0.5, 0, 0.3757], ["O", "4e", 0.2988, 0, 0], ["O", "4f", 0.1955, 0.5, 0], ["O", "8l", 0, 0.1904, 0.1189], ["O", "8l", 0, 0.1944, 0.374], ["O", "8m", 0.3058, 0, 0.2499]], "relaxed_in": "r²SCAN", "starting_structure": "an ordered model of a disordered alloy, made by putting other elements into a structure from the Materials Project or the Crystallography Open Database and relaxing it with the learned potential PET-OMat"}, "values": {"host_band_gap_eV": 3.39, "stable_charges": [0], "transition_levels": [], "formation_energy_with_fermi_level_at_valence_band_top_eV": {"0": 0.2, "-1": 3.94}, "formation_energy_with_fermi_level_in_mid_gap_eV": 0.2, "growth_for_these_energies": {"favours_the_defect": "most", "chemical_potentials_from_elements_at_0_K_eV": {"Ti": -4.37, "Sn": 0.0}, "in_equilibrium_with": ["the phases into which the crystal would decompose, in its place", "solid TiO₂ from the Materials Project"]}}, "ground_state": {"method": "r²SCAN", "program": "our DFT code", "energy_above_hull_meV_per_atom": 15, "magnetic_order": "none"}, "notes_on_the_results": {"notes": ["Charges from +2 to −2 were calculated, in a supercell of 96 atoms whose images lie 9.5 Å apart. There, at one mean-value k-point, away from Γ, VASP relaxed 17 defect structures with PBEsol, and then, with r²SCAN, the best at each charge that the defect held. A relaxation stops, often at its first step in the second functional, once it is predicted to gain under 4 meV more in the first or 8 meV in the second, and that gain is counted. One that runs out of steps may have up to 50 meV left. The size correction (after Kumagai and Oba) uses a static permittivity of 13.3 to 18.1 by axis. Of three sites it is on the one that is lowest at a charge of 0, by 0.09 and 0.14 eV in PBEsol. Its other charges were started only there, and on another site its levels may differ. Of the four sites that Sn has, only three were calculated.", "Aligned by the mean electrostatic potential, HSE06's valence-band top lies 0.86 eV below r²SCAN's, and its conduction-band bottom 0.18 eV above r²SCAN's, whose gap is 2.35 eV with the supercell's settings. These values leave out spin–orbit coupling, which hardly changes the ground state's gap. Unless it is said below, a deep level stays put while those edges move, so its depth changes by that edge's shift.", "No negative state was found to be stable in the gap (though the crossing (0/−1) lies only 0.35 eV inside the conduction band).", "At a charge of 0, it has 6 O at 1.96 to 2.01 Å, where Sn had 6 O at 2.06 Å. At a charge of +1 the defect has the localised hole. 78% of its orbital is on one O. The O's bond to Ti, of 2.01 Å, lengthens by 0.25 Å, and its 2 bonds to Sn, of 2.06 Å, lengthen by 0.07 Å.", "At a charge of +2 it or the atoms near it can rearrange, but the best such structure that was found misses being stable by 0.18 eV where it comes nearest: it has 6 O at 1.83 to 2.16 Å, where Sn had 6 O at 2.06 Å, and lies 0.3 Å off the site, and one O atom has moved 1.0 Å off its site.", "These energies put the crystal 15 meV per atom above its competing phases of other formulas, which is within the functional's error, so it is taken as level with them, which narrows the chemical potentials' range or fixes them.", "The following capture's numbers are only for information, and aren't settled, since the energy of one of its two charges isn't. At a charge of +1 the defect can capture an electron from the conduction-band bottom, which frees 2.97 eV. The atoms then move, by 2.4 amu^½ Å in mass-weighted distance, and give 1.07 eV to phonons, so the emission peaks at 1.90 eV. Of that relaxation, 0.29 eV is the correction for the cell's size, mostly for the ions' polarisation beyond it. The motion and its forces are only those within the cell. By the forces that set off that motion, the phonons' mean energy is 55 meV, and so the Huang–Rhys factor is 19. That makes the band 0.57 eV wide at half its height in the cold, and 0.64 eV at 300 K. The two states' parabolas cross 0.84 eV up, which is the classical barrier to capture without light. Any error in HSE06's gap passes into these energies.", "A hole traps itself beside it by 0.42 eV, and in the perfect crystal by 0.30 eV, so the defect hardly binds it, and the energy and levels at a charge of +1 aren't counted.", "These numbers aren't settled, and are only for information. With the Fermi level at the valence-band top, the formation energy came out at −0.04 eV at a charge of +2 and −0.22 eV at +1. A localised carrier's energy is from an orbital of the distorted cell without it, and moves with its band edge from r²SCAN to HSE06. Counted from the valence-band top, the runs put the level (+1/0) at 0.42 eV.", "At a charge of −1, where it isn't stable, the last carriers may be the band's own, which only so small a cell holds near the defect. An electron that might trap itself beside it wasn't sought. Only the nearest neighbours are listed, so longer bonds may be left out. In such a compound of Ti, HSE06's gap may be too wide as well as too narrow, and the levels' depths err with it. The edges' error also passes into the formation energies of charged states, and of those with a shallow or localised carrier."]}, "run_times": {"this_property": ["Our DFT code, r²SCAN single point (24 atoms, 32 k-points): 19 s on 4 vCPUs (Intel Xeon).", "Our DFT code, HSE06 single point (24 atoms, 32 k-points): 62 s on 16 vCPUs (AMD EPYC).", "Our DFT code, r²SCAN single point with band energies (24 atoms, 75 k-points, bands at 4 k-points): 23 s on 4 vCPUs (Intel Xeon).", "Our DFT code, r²SCAN DFPT Γ-point phonons, permittivity and Born charges with their ground state (24 atoms, 72 k-points, further k-points of its own for the field's response): 95 s on 16 vCPUs (AMD EPYC).", "pydefect, finite-size charge corrections, 18 runs: 3 to 9 s each on 4 vCPUs, summing to 63 s.", "Its runs, timed or not, include those on the perfect crystal, and any on an element, but not those behind its hull of competing phases."]}}